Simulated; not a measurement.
{"formula": "K2Li2CeO4", "space_group": "C2/m", "property": "band gap", "method": {"name": "HSE06, without phonons or spin–orbit coupling, but for the values that name the coupling", "program": "dft", "known_error": "In our three tests on gaps that end in an empty f level, HSE06 without spin–orbit coupling lay 0 to 1.1 eV above the measured optical gap."}, "notes": ["Coordinates of k are in the reciprocal axes of the conventional cell."], "structure": {"cell": {"a": 12.412, "b": 3.508, "c": 6.395, "beta": 111.86}, "sites": [["K", "4i", 0.14, 0, 0.5682], ["Li", "4i", 0.3167, 0, 0.0175], ["Ce", "2a", 0, 0, 0], ["O", "4i", 0.1941, 0, 0.1368], ["O", "4i", 0.4815, 0, 0.2143]], "relaxed_in": "r²SCAN", "starting_structure": "a calculated one from the Alexandria database"}, "values": {"band_gap_eV": 4.31, "gap_type": "indirect", "valence_top_at": "zone-boundary point k = (0.5, 0.5, −0.5)", "conduction_bottom_at": "Γ", "least_direct_gap_eV": 4.34, "least_direct_gap_at": "zone-boundary point k = (0.5, 0.5, −0.5)", "band_gap_with_spin_orbit_eV": 4.22}, "ground_state": {"method": "r²SCAN", "program": "dft", "energy_above_hull_meV_per_atom": 23, "band_gap_eV": 2.62, "magnetic_order": "none"}, "notes_on_the_results": {"notes": ["The gap with spin–orbit coupling is HSE06's, less the 0.09 eV that the coupling takes from the gap in r²SCAN on this structure."]}, "run_times": {"this_property": ["HSE06 single point with band energies (9 atoms, 80 k-points, bands at 7 k-points): 2.0 min on 16 vCPUs (Intel Xeon).", "r²SCAN+SOC single point with band energies (9 atoms, 80 k-points, with a search for the band edges over many further k-points): 13 s on 16 vCPUs (Intel Xeon).", "Together these used 36 vCPU-minutes.", "Of these, the runs added for a study of the band edges with spin–orbit coupling (methods run: r²SCAN+SOC) used 3.5 vCPU-minutes.", "A calculation may also rest on runs that weren't added for it."]}}